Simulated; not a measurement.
{"formula": "CoRhPd2As2", "space_group": "P-4m2", "property": "optical response and colour of a metal", "method": {"name": "r²SCAN", "program": "dft", "known_error": "In our tests on 21 metals, its reflectance near 633 nm missed the measured one by 4 percentage points in the median, but by 19 to 28 in copper, TiN and AuAl₂, and in an earlier test by 38 in VN."}, "notes": ["The spectrum is that of independent particles, without local fields or spin–orbit coupling. The free electrons' damping isn't calculated, but taken as 0.1 eV. The transitions between bands are smeared by 0.1 eV, and their lifetimes, which would smooth peaks and dips, are left out.", "A reflectance is a flat surface's at normal incidence, and the colour is that of its mirror reflection in daylight. They and ε are means over polarisations. The film is free-standing and has that mean ε, and the sunlight is AM1.5G. The sphere is far smaller than the wavelength, and a value for a range is a mean over photon energy. The dip is the lowest clear local minimum from 390 to 750 nm, and its place is only rough.", "The lowest plasmon is taken as the first energy at which ε₁ rises through zero with an ε₂ under 2, or under 5 if that zero is sharp. The strongest peak of energy loss can lie far higher. Over 8 eV ε₁ often grazes zero, so the plasmon can be many eV wide, and another zero could have counted. Its energy hasn't been tested against measurement.", "The remaining notes are on the crystal's structure and ground state.", "r²SCAN puts the magnetic metals Cr, Fe and Co too low in energy beside many of their compounds, so one that has been made can seem unstable, most of all where that element is among its competing phases."], "structure": {"cell": {"a": 3.779, "c": 6.153}, "sites": [["Co", "1a", 0, 0, 0], ["Rh", "1b", 0.5, 0.5, 0], ["Pd", "2g", 0, 0.5, 0.3686], ["As", "2g", 0, 0.5, 0.7624]], "relaxed_in": "r²SCAN", "starting_structure": "a calculated one from the Open Quantum Materials Database"}, "values": {"unscreened_plasma_energy_of_free_electrons_eV": 2.9, "least_unscreened_plasma_energy_over_polarisations_eV": 2.47, "polarisation_of_plasmon_and_onset": "across c", "lowest_plasmon_eV": 17.63, "interband_onset_eV": null, "reflectance_percent": {"450 nm": 45, "550 nm": 51, "633 nm": 54, "650 nm": 54}, "permittivity_at_633_nm": {"ε1": 2.1, "ε2": 21}, "dip_in_reflectance": {"wavelength_nm": 440, "reflectance_percent": 44}, "interband_ε2": {"0.5 eV": 24, "0.75 eV": 28, "1 eV": 32, "1.25 eV": 32, "1.5 eV": 36, "2 eV": 21, "3 eV": 16, "5 eV": 7.7}, "colour_CIELAB": {"L*": 77, "a*": 1, "b*": 6, "C*": 6}, "sunlight_absorbed_by_an_opaque_piece_percent": 46, "daylight_through_a_10_nm_film_percent": 25, "width_of_hyperbolic_range_eV": 0.0, "absorption_of_a_small_sphere_in_water_um2_per_um3": {"400 to 700 nm": 14, "700 to 1350 nm": 4.0}, "mean_interband_ε2_from_800_to_2500_nm": 31}, "ground_state": {"method": "r²SCAN", "program": "dft", "energy_above_hull_meV_per_atom": 25, "magnetic_order": "none"}, "notes_on_the_results": {"notes": ["The free electrons' plasma energy is 2.90 eV (3.1 across c and 2.5 along c). The plasmon is given for light polarised across c, where the crystal conducts best. That polarisation's ε₁ first rises through zero at 0.46 eV, but with an ε₂ of 35 that is too damped to count as a plasmon. The lowest zero that is sharp, or has little loss, is the plasmon at 17.63 eV.", "Up to 8 eV, the mean ε₂ of the transitions between bands has a local peak of 35 at 1.4 eV. For light polarised across c, the ε₂ of the transitions between bands is already over 1 at 0.3 eV, the lowest energy that is looked at, so no onset is given. A clear window, in which it stays under 1 just above the plasmon, is looked for only where the plasmon lies under 5 eV.", "At 633 nm, by axis, ε is 6.0 + 22i across c and −5.7 + 19i along c. Depending on the polarisation, it reflects 52% across c and 59% along c, a contrast of 8 points by the unrounded values.", "The absorption of a small sphere of it in water has no strong, clear peak between 0.5 and 5 eV, but rises to 66 μm² per μm³ by 5 eV. The sphere's plasmon needs ε₁ near −3.5 and a small ε₂.", "From 3.32 eV to 4.93 eV, ε₁ is negative for one polarisation and positive for another, and that is the widest of several such stretches. But to count as hyperbolic it has to be larger in size than ε₂ in both, and no such range is 0.05 eV wide. Within that stretch it comes nearest at 3.92 eV, where ε is −3.0 + 10i across c and 2.9 + 9.3i along c."]}, "run_times": {"this_property": ["r²SCAN single point with independent-particle optics (6 atoms, 640 k-points, 320-point k-mesh for the optics, 100 bands, k·p interpolation between the k-points): 63 s on 4 vCPUs (AMD EPYC)."]}}